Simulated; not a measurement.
{"film": "amorphous ZrO₂", "guest": "Zr", "method": "Plane-wave PAW DFT in our DFT code, at Γ, in fixed periodic cells with one added atom of the guest. Many starts were proposed by a learned potential, and r²SCAN found every structure here, with a cutoff of 330 eV, coarse grids and a held total spin. Energies are single points at those structures, with a free spin and the program's search for lower electronic states, in r²SCAN, r²SCAN+rVV10 and PBEsol at 570 eV, and in HSE06 and DD-PBE0 at 510 eV. (The cutoffs are smooth, and the program's warnings quote their upper ends, 10% higher.) Another method may prefer another site, spin or path than r²SCAN's. DD-PBE0 is PBE0 with 1/ε∞ of exact exchange, here 0.22. A full shell with a wide gap was tested for a magnetic state only in r²SCAN. There is no spin–orbit coupling, and no thermal or zero-point term. A cell's highest filled and lowest empty Kohn–Sham levels are given where they lie at the guest, shifted for its images, which can put them outside the gap.", "cells": "The film is modelled by 6 periodic cells, with no surface, which were chosen from 12 for a low energy and a wide gap. First the learned potential PET-MAD-S 1.6 quenched them from the melt at a median rate of about 70 K/ps, with springs to keep hot anions from pairing. r²SCAN, in an earlier build of our DFT code, then aged each by keeping whichever of over 100 local disturbances lowered it, and r²SCAN+rVV10 relaxed it to zero stress. This record uses 3 of them.", "check_against_measurements": "We found no measured energy of solution or charge level to check these against. Ten ions' bonds in silica, two silicate glasses and As₂Se₃ were a mean of 3.7% from those in X-ray absorption, and mostly too long, which missed our mark of 3%. The measured ions have compensating charges nearby, which these lack, and six are in a glass of another composition.", "known_errors": "Cells scatter by a median 0.14 eV, and in 10 trials another seed's first search moved the stablest energy by a mean of 0.15 eV (each about 6% of a typical one), and at worst by 0.65 eV. In cells four times as large, 9 energies at charge +1 moved by a mean of 0.02 eV (about 1%), 16 at +2 by 0.10 eV (2%), and 10 at higher charges by 0.25 eV (5%), and at worst by 0.53 eV. About a tenth of charged sites have a potential that is centred away from the guest, and can be further off. VASP's r²SCAN, at the same structures, differed from 21 energies of solution by a mean of 0.04 eV (1.5%). A search twice as hard found a site over 0.1 eV lower for 16 of 81 charges, and ended that much higher for 3. Real films have rarer and deeper sites, and other defects, than a few small cells do, and their density may differ.", "film_alone": {"atoms_in_a_cell": {"O": 72, "Zr": 36}, "density_g_per_cm3": 5.51, "r²SCAN_permittivity_at_Γ_as_a_median_of_three_cells": {"static": 21.48, "optical": 4.61}, "gap_at_Γ_eV": {"r²SCAN": 4.1, "r²SCAN+rVV10": 4.09, "PBEsol": 3.59, "HSE06": 5.17, "DD-PBE0": 5.66}}, "definitions": "An energy of solution is that of moving one atom from its own crystal (hcp Zr, relaxed in each semilocal method on a dense mesh), or from the vacuum, to the lowest site found in a cell. Any electrons go to or from the middle of that method's gap. A real contact sets another Fermi level, and each eV higher adds the charge × 1 eV, so a negative energy needn't mean that the metal dissolves. A charge is the whole cell's, and needn't be the guest's oxidation state. Its images are corrected by Kumagai and Oba's scheme. Charges from 0 to +4 were tried. A learned potential relaxed over 100 starts in a cell, in its voids and its bonds, and at each charge r²SCAN relaxed the lowest few and some others. In cell 1 r²SCAN also started from low sites found there for Au, Pt and W. In cell 2 r²SCAN also started from low sites found there for Mo, Hf and W. In cell 3 r²SCAN also started from low sites found there for Cr and Sn. The guest replaces no atom, so a slow reaction with the film could end lower. A charge has values only if r²SCAN leaves no loose electron, hole or spin in the film in at least half of the cells, though the film's own bonds may take up or give a pair of electrons. A level under 0 or over the gap lies in a band. Two of the film's atoms count as bonded up to 0.33 Å over their covalent radii's sum, unless both are Si, Ge, B or P and they share two or more N, O or C neighbours. A bond is listed as broken or made only if their distance also changes by over 0.5 Å, and a metal's contacts with metals, Si or Ge aren't listed.", "stablest_charge_at_mid-gap": {"r²SCAN": "+4", "r²SCAN+rVV10": "+4", "PBEsol": "+4", "HSE06": "+4", "DD-PBE0": "+4"}, "its_mean_energy_of_solution_eV": {"from_its_crystal": {"r²SCAN": -6.07, "r²SCAN+rVV10": -6.3, "PBEsol": -5.69}, "from_the_free_atom": {"r²SCAN": -11.74, "r²SCAN+rVV10": -12.25, "PBEsol": -12.48, "HSE06": -12.41, "DD-PBE0": -12.32}}, "references'_moments_μB": {"the_free_atom": 4.0}, "mean_charge_levels_over_the_valence_edge_eV": {"r²SCAN": {"+4/+3": 3.18}, "r²SCAN+rVV10": {"+4/+3": 3.17}, "PBEsol": {"+4/+3": 2.83}, "HSE06": {"+4/+3": 3.97}, "DD-PBE0": {"+4/+3": 4.18}}, "methods_agree_on": {"the_stablest_charge": true, "the_sign_from_its_crystal": true, "the_sign_from_the_free_atom": true}, "by_charge": {"+3": {"mean_from_its_crystal_eV": {"r²SCAN": -4.94, "r²SCAN+rVV10": -5.17, "PBEsol": -4.66}, "mean_from_the_free_atom_eV": {"r²SCAN": -10.61, "r²SCAN+rVV10": -11.13, "PBEsol": -11.45, "HSE06": -11.02, "DD-PBE0": -10.97}, "r²SCAN_lowest_sites": {"cell 1": {"from_its_crystal_eV": -4.01, "charge_correction_in_that_eV": 0.82, "film's_bonds_changed": {"broken": {"Zr–O": 1}}, "neighbours_Å": "O 2.00, O 2.08, O 2.12, O 2.15, O 2.19, O 2.54", "guest's_Bader_charge_e": 2.37, "cell's_moment_μB": 1.0, "guest's_Hirshfeld_moment_μB": 0.35, "atoms_within_3.6_Å_of_the_guest_xyz": "O -0.50 1.84 -0.59; O -1.39 -1.55 0.03; O 1.30 -1.35 1.01; O -0.31 -0.25 -2.11; O -1.32 0.58 1.65; O 1.90 1.09 1.28; Zr 3.01 -0.28 -0.01; O 2.38 1.54 -1.30; O 0.76 -2.70 -1.57; Zr 0.07 -3.21 0.37; Zr -2.38 -1.29 1.95; Zr -1.92 2.64 0.71; O -3.08 1.22 -0.55; Zr -2.39 0.45 -2.42; O 2.78 -0.96 -1.91; Zr 1.96 -0.34 2.90; Zr 1.73 0.54 -3.06; Zr 0.94 3.22 -1.19"}, "cell 2": {"from_its_crystal_eV": -5.46, "charge_correction_in_that_eV": 0.75, "film's_bonds_changed": {"broken": {"Zr–O": 6}, "made": {"Zr–O": 5}}, "neighbours_Å": "O 2.04, O 2.08, O 2.13, O 2.13, O 2.15, O 2.25, O 2.86, O 2.92", "guest's_Bader_charge_e": 2.67, "cell's_moment_μB": 1.0, "atoms_within_3.6_Å_of_the_guest_xyz": "O 1.47 -1.38 -0.32; O 1.61 0.92 0.95; O -0.21 -0.29 2.09; O -2.10 -0.23 -0.26; O -0.32 -0.06 -2.13; O -0.04 2.15 -0.64; O -0.85 -2.69 -0.45; O 2.26 1.03 -1.53; Zr 0.73 1.55 2.73; O -1.08 2.25 2.04; Zr 3.21 -0.28 0.18; Zr -2.41 0.47 -2.16; Zr 0.67 1.95 -2.75; Zr -2.64 -2.16 0.48; Zr 2.22 2.71 -0.18"}, "cell 3": {"from_its_crystal_eV": -5.35, "charge_correction_in_that_eV": 0.45, "film's_bonds_changed": {"broken": {"Zr–O": 17}, "made": {"Zr–O": 20}}, "neighbours_Å": "O 2.05, O 2.07, O 2.16, O 2.17, O 2.20, O 2.35", "guest's_Bader_charge_e": 2.46, "cell's_moment_μB": 1.0, "guest's_Hirshfeld_moment_μB": 0.3, "atoms_within_3.6_Å_of_the_guest_xyz": "O 1.66 -0.96 -0.72; O 0.99 0.17 1.80; O -0.30 0.23 -2.12; O -0.60 -1.83 1.00; O -1.64 0.63 1.32; O 0.27 2.28 -0.51; Zr 0.64 -1.90 -2.31; Zr -1.48 1.99 -1.86; Zr -0.31 1.35 3.03; Zr -2.41 -1.24 2.01; O -3.08 0.71 -1.37; Zr 0.85 -2.03 2.84"}}}, "+4": {"mean_from_its_crystal_eV": {"r²SCAN": -6.07, "r²SCAN+rVV10": -6.3, "PBEsol": -5.69}, "mean_from_the_free_atom_eV": {"r²SCAN": -11.74, "r²SCAN+rVV10": -12.25, "PBEsol": -12.48, "HSE06": -12.41, "DD-PBE0": -12.32}, "r²SCAN_lowest_sites": {"cell 1": {"from_its_crystal_eV": -5.26, "charge_correction_in_that_eV": 1.25, "film's_bonds_changed": {"broken": {"Zr–O": 7}, "made": {"Zr–O": 7}}, "neighbours_Å": "O 2.01, O 2.05, O 2.09, O 2.11, O 2.14, O 2.27", "guest's_Bader_charge_e": 2.64, "cell's_moment_μB": 0, "atoms_within_3.6_Å_of_the_guest_xyz": "O 1.83 0.50 -0.66; O 0.45 1.34 1.49; O -0.17 -1.82 -1.01; O -0.47 0.67 -1.94; O -2.05 0.37 0.52; O 0.89 -1.41 1.54; Zr -0.80 -1.18 -2.84; Zr -1.54 1.49 2.48; Zr 1.25 -3.03 -0.16; Zr 1.71 0.13 2.85; Zr 1.72 1.03 -2.69; Zr 2.43 2.46 0.22; O -2.30 -2.23 1.35"}, "cell 2": {"from_its_crystal_eV": -6.54, "charge_correction_in_that_eV": 1.34, "film's_bonds_changed": {"made": {"Zr–O": 1}}, "neighbours_Å": "O 2.05, O 2.06, O 2.07, O 2.16, O 2.19, O 2.22", "guest's_Bader_charge_e": 2.65, "cell's_moment_μB": 0, "atoms_within_3.6_Å_of_the_guest_xyz": "O 0.31 -0.71 1.90; O -1.58 -1.18 -0.61; O -1.09 1.59 0.74; O 2.09 -0.52 0.03; O 0.47 -0.60 -2.05; O 0.91 1.76 -1.01; Zr 2.41 -0.51 2.14; O 2.34 1.70 1.53; Zr -1.62 -0.88 -2.71; Zr -0.35 3.33 -0.39; Zr 2.37 -1.77 -1.70; O 0.83 -3.09 -1.28; Zr 3.09 1.46 -0.60; Zr 1.17 1.10 -3.17"}, "cell 3": {"from_its_crystal_eV": -6.41, "charge_correction_in_that_eV": 0.78, "film's_bonds_changed": {"broken": {"Zr–O": 19}, "made": {"Zr–O": 20}}, "neighbours_Å": "O 2.03, O 2.04, O 2.05, O 2.15, O 2.18, O 2.21", "guest's_Bader_charge_e": 2.66, "cell's_moment_μB": 0, "atoms_within_3.6_Å_of_the_guest_xyz": "O 0.94 0.08 1.80; O 1.54 -1.08 -0.81; O -0.61 -0.13 -1.95; O -0.70 -1.88 0.77; O -1.68 0.57 1.26; O 0.19 2.11 -0.61; Zr -1.60 1.80 -1.93; Zr 0.55 -2.00 -2.42; Zr -0.38 1.30 2.96; Zr -2.47 -1.34 1.90; Zr 0.80 -2.12 2.76; O -3.23 0.60 -1.44"}}}}, "charges_with_no_value": {"0": "In r²SCAN an electron lies in the film, away from the guest, in most or all of the cells.", "+1": "In r²SCAN an electron lies in the film, away from the guest, in most or all of the cells.", "+2": "In r²SCAN an electron lies in the film, away from the guest, in most or all of the cells."}, "doubts": ["Some of these results are doubtful; see the notes after them."], "notes_on_the_results": {"doubts": ["At charge +3 in cell 2, in r²SCAN, r²SCAN+rVV10, PBEsol, HSE06 and DD-PBE0, an electron lies in the film, away from the guest."]}, "run_times": ["the guest's starting places, by geometry alone, 3 runs: 5 to 6 s each on 4 vCPUs (AMD EPYC 9755).", "relaxations with a learned potential, and not DFT, 30 runs (109 atoms): 6 to 20 s each on one shared H100.", "relaxations at each charge, in r²SCAN at the searches' cutoff, in our DFT code, 3 runs (109 atoms): 62 to 123 s each on one H100.", "relaxations at each charge, in r²SCAN at the searches' cutoff, in our DFT code, 7 runs (109 atoms): 134 to 487 s each on 4 vCPUs (AMD EPYC, AMD EPYC 9755, Intel Xeon).", "single points in r²SCAN, then r²SCAN+rVV10, then PBEsol, with the search for lower states, in our DFT code, 9 runs (108 to 109 atoms): 92 to 426 s each on 8 vCPUs (AMD EPYC, AMD EPYC 9755).", "single points in HSE06, then DD-PBE0, with the search for lower states, in our DFT code, 3 runs (108 atoms): 14 to 18 s each on one H200.", "relaxations of the film with the guest taken out, in r²SCAN at the searches' cutoff, in our DFT code, 5 runs (108 atoms): 198 to 372 s each on 4 vCPUs (AMD EPYC 9755).", "single points in r²SCAN, with the search for lower states, in our DFT code, 5 runs (108 atoms): 91 to 276 s each on 8 vCPUs (AMD EPYC 9755).", "single points in HSE06, then DD-PBE0, with the search for lower states, in our DFT code, 6 runs (109 atoms): 16 to 40 s each on one H100.", "the free atom in r²SCAN, in our DFT code (1 atoms): 1,480 s on 8 vCPUs (AMD EPYC 9755).", "the free atom in r²SCAN+rVV10, in our DFT code (1 atoms): 1,393 s on 8 vCPUs (AMD EPYC 9755).", "the free atom in PBEsol, in our DFT code (1 atoms): 1,204 s on 8 vCPUs (AMD EPYC 9755).", "the free atom in HSE06, in our DFT code (1 atoms): 2,988 s on 8 vCPUs (AMD EPYC 9755).", "the free atom in DD-PBE0, in our DFT code (1 atoms): 2,156 s on 8 vCPUs (AMD EPYC 9755).", "the guest's own crystal, relaxed in r²SCAN, in our DFT code (2 atoms): 22 s on 8 vCPUs (AMD EPYC 9755).", "the guest's own crystal, relaxed in r²SCAN+rVV10, in our DFT code (2 atoms): 23 s on 8 vCPUs (AMD EPYC 9755).", "the guest's own crystal, relaxed in PBEsol, in our DFT code (2 atoms): 19 s on 8 vCPUs (AMD EPYC 9755)."]}